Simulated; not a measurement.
{"formula": "Cr3Sb(PO4)4", "space_group": "Pm", "property": "Bader charges", "method": {"name": "r²SCAN+U (U = 1 eV on Cr), with Bader's analysis of the density", "program": "our DFT code", "known_error": "In our tests on over 100 crystals, our DFT code's and VASP's mean charges of an element differed by 0.01 e in the median, and by about 0.3 e at most, in perchlorates, where our DFT code's match a calculation with all the electrons."}, "notes": ["Sites are numbered by element in the order of the structure's list, and are given only where an element's atoms differ by 0.05 e or more.", "A Bader charge is not an oxidation state: in a salt it's usually smaller, and in an alloy it also counts how the atoms share the space.", "Our own script averages the atoms' charges, and gives any maximum of the density on a bond between two like atoms of a non-metal or metalloid to those atoms.", "The values leave out spin–orbit coupling.", "The remaining notes are on the crystal's structure and ground state.", "In our tests on oxides, the gap in r²SCAN with a U missed measured ones by 0.5 eV on average, and was about as often too wide as too narrow.", "r²SCAN+U can choose the wrong magnetic order, or give one to a crystal that really has none."], "caution": "The crystal's structure or ground state is in some doubt; see the notes after the results.", "structure": {"cell": {"a": 4.802, "b": 5.753, "c": 9.992, "beta": 90.65}, "sites": [["Cr", "1a", 0, 0, 0], ["Cr", "1a", 0.3673, 0, 0.4823], ["Cr", "1b", 0.508, 0.5, 0.0367], ["Sb", "1b", 0.8766, 0.5, 0.5391], ["P", "1a", 0.5616, 0, 0.1764], ["P", "1a", 0.7846, 0, 0.6743], ["P", "1b", 0.0702, 0.5, 0.8678], ["P", "1b", 0.3295, 0.5, 0.3355], ["O", "1a", 0.0783, 0, 0.6204], ["O", "1a", 0.2498, 0, 0.1517], ["O", "1a", 0.6214, 0, 0.326], ["O", "1a", 0.7806, 0, 0.8248], ["O", "1b", 0.1538, 0.5, 0.7245], ["O", "1b", 0.2647, 0.5, 0.1878], ["O", "1b", 0.6419, 0.5, 0.3604], ["O", "1b", 0.7575, 0.5, 0.8859], ["O", "2c", 0.2153, 0.2901, 0.9437], ["O", "2c", 0.1904, 0.2873, 0.4061], ["O", "2c", 0.609, 0.2021, 0.6062], ["O", "2c", 0.7133, 0.2059, 0.101]], "relaxed_in": "r²SCAN+U (U = 1 eV on Cr)", "starting_structure": "a calculated one from the Materials Project"}, "values": {"mean_charges_e": {"Cr": 1.98, "Sb": 2.15, "P": 3.86, "O": -1.47}, "charges_of_unlike_sites_e": {"O1": -1.51, "O2": -1.46, "O3": -1.48, "O4": -1.5, "O5": -1.51, "O6": -1.48, "O7": -1.51, "O8": -1.49, "O9": -1.44, "O10": -1.47, "O11": -1.44, "O12": -1.44}, "mean_basin_volumes_Å3": {"Cr": 8.2, "Sb": 14.9, "P": 2.8, "O": 14.1}}, "ground_state": {"method": "r²SCAN+U", "program": "our DFT code", "energy_above_hull_meV_per_atom": 91, "magnetic_order": "ferromagnetic", "kind_of_order_is_decided_in_this_method": false}, "notes_on_the_results": {"notes": ["The remaining notes are on the crystal's structure and ground state.", "The magnetic order is undecided, since the lowest states are too close to rank with confidence.", "The gap depends on the order: in r²SCAN+U and on the same k-points, another state, with opposed spins and no net moment, has a gap that is 0.12 eV wider."]}, "run_times": {"this_property": ["Our DFT code, r²SCAN+U single point with Bader charges (24 atoms, 144 k-points, spin-polarised): 61 s on 16 vCPUs (AMD EPYC)."]}}